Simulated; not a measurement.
{"formula": "EuOF", "space_group": "P4/nmm", "property": "refractive index and optical absorption", "method": {"name": "r²SCAN by independent particles, moved to HSE06's gap, without excitons, local fields, phonons or spin–orbit coupling", "program": "dft", "known_error": "Our tests don't cover a spectrum that fails its checks."}, "notes": ["Optical spectrum by independent particles, in the DFT code with r²SCAN, without excitons, local fields, phonons or spin–orbit coupling. Every transition is moved up by 2.93 eV, which makes the least direct gap 3.04 eV, as in HSE06. That is also its band gap.", "Coordinates of k are in the reciprocal axes of the conventional cell.", "The remaining notes are on the crystal's structure and ground state.", "r²SCAN puts Eu's filled 4f levels too high, which narrows the gap of a compound of divalent Eu or closes it, and its volume can be 5% too small. It also binds trivalent Eu too weakly, by about 0.6 eV for each Eu atom beyond its usual error, in our test against measurement.", "Beside the open 4f shell of trivalent Ce, Eu or Yb, the gap in r²SCAN usually opens at the 4f levels, and was 4 to 8 times too narrow in our tests on five oxides.", "r²SCAN can choose the wrong magnetic order, or give one to a crystal that really has none."], "caution": "Some of these results are doubtful; see the notes after them.", "structure": {"origin_choice": 2, "cell": {"a": 3.903, "c": 5.598}, "sites": [["Eu", "2c", 0.25, 0.25, 0.2171], ["O", "2a", 0.75, 0.25, 0], ["F", "2b", 0.75, 0.25, 0.5]], "relaxed_in": "r²SCAN", "starting_structure": "a calculated one from the Alexandria database"}, "values": {"refractive_index_at_589_nm": null, "onset_of_direct_absorption_at_1_per_μm_eV": null}, "ground_state": {"method": "r²SCAN", "program": "dft", "energy_above_hull_meV_per_atom": 0, "magnetic_order": "ferromagnetic", "kind_of_order_is_decided_in_this_method": false}, "notes_on_the_results": {"notes": ["The unshifted direct gap is under 0.15 eV. The dipoles grow as one over that gap, and a shift doesn't shrink them, so the absorption near the edge can be far too high. So none of the figures in these notes is given as a value.", "The transition across r²SCAN's least direct gap, at a point near k = (0, 0, 0.25), is weak: its Kane energy 2|p|²/m is 0.01 eV, as a mean over polarisations (0.02 across c and 0.00 along c). That is summed over the 2 transitions within about 0.03 eV of the lowest. No transition at that point up to 3.0 eV higher has a mean Kane energy of 1 eV. But absorption is strong just above that gap, from transitions at other k-points, so this one doesn't describe the edge, which is given no Kane energy.", "Averaged over polarisations, absorption reaches 1 per μm (10⁴ cm⁻¹) at 3.04 eV, which is at the band gap of 3.04 eV, and 10 per μm at 3.04 eV. At 589 nm (2.10 eV) there is none.", "Up to 10 eV, the mean ε₂, smoothed by 0.1 eV, has 6 peaks, of which the lowest in energy and the most prominent are 3.1 at 3.2 eV, 1.1 at 5.3 eV, 1.3 at 5.8 eV and 2.6 at 9.0 eV.", "With the ions held, the mean permittivity is 3.69 in the static limit, for a long-wave index of 1.92 and a birefringence of 0.144. At 589 nm the mean refractive index is 2.03 (2.09 across c and 1.89 along c), with a birefringence of 0.205. The mean index rises by 0.1308 from 656 to 486 nm, for an Abbe number of 7.9.", "Sunlight (AM1.5G) offers 1.7 mA/cm² above the band gap of 3.04 eV, of which a film 500 nm thick on a mirror, with no reflection at its front, absorbs 1.7. With only the radiative loss of a perfect absorber with that gap, the film's efficiency would be 4.2%.", "The shift exceeds the gap that it corrects, so the strength of the absorption near the edge is uncertain. In a magnet one shift for all transitions is crude, and those within an ion's own shell, which colour many such crystals, are missing. r²SCAN misplaces the f levels of Eu, so the transitions from or to them are unreliable.", "The remaining notes are on the crystal's structure and ground state.", "Its Eu has a moment of about 6 μB, which marks it as trivalent, or nearly so. The real trivalent ion has no moment in its ground state, since its orbital moment, which is left out here, cancels its spin. r²SCAN also puts its one empty majority-spin 4f level at or just above the Fermi level, which closes any real gap or makes it far too narrow.", "The magnetic order is undecided, since the lowest states are too close to rank with confidence."]}, "run_times": {"this_property": ["HSE06 single point with band energies (6 atoms, 108 k-points, bands at 3 k-points, spin-polarised): 13 s on 16 vCPUs (Intel Xeon).", "r²SCAN single point with independent-particle optics (6 atoms, 972 k-points, 486-point k-mesh for the optics, 79 bands, k·p interpolation between the k-points, spin-polarised): 1.9 min on 4 vCPUs (Intel Xeon).", "r²SCAN single point with independent-particle optics (6 atoms, 972 k-points, 1 k-point for the optics, 32 empty bands, spin-polarised): 97 s on 4 vCPUs (Intel Xeon).", "Together these used 18 vCPU-minutes."]}}